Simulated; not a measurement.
{"formula": "La2Ga2Al5", "space_group": "P4/mmm", "property": "plasma frequency and Fermi velocity", "method": {"name": "r²SCAN", "program": "The DFT code and BoltzTraP2 26.3.1", "known_error": "In our tests on 28 metals, its plasma frequencies missed the measured ones by 13% in the median and were mostly too high, most of all in the magnets Fe and FeSn, at 1.7 and 2.6 times the measured."}, "notes": ["BoltzTraP2 interpolated the bands from 276 irreducible k-points. The sums over the Fermi surface are at 300 K, without spin–orbit coupling. The plasma frequency is Drude's, unscreened. All electrons are taken to have one mean free path λ, which isn't calculated. Correlations that make electrons heavier are left out."], "structure": {"cell": {"a": 4.294, "c": 10.272}, "sites": [["La", "1a", 0, 0, 0], ["La", "1b", 0, 0, 0.5], ["Ga", "2h", 0.5, 0.5, 0.3809], ["Al", "1c", 0.5, 0.5, 0], ["Al", "4i", 0, 0.5, 0.2293]], "relaxed_in": "r²SCAN", "starting_structure": "a calculated one from the Alexandria database"}, "values": {"plasma_frequency_eV": 3.9, "rms_fermi_velocity_1e5_m_per_s": 6.95, "resistivity_times_mean_free_path_1e-16_ohm_m2": 24.4, "lowest_plasma_frequency_eV": 3.28, "highest_plasma_frequency_eV": 4.17, "resistivity_times_mean_free_path_along_best_axis_1e-16_ohm_m2": 22.0, "resistivity_times_mean_free_path_along_worst_axis_1e-16_ohm_m2": 31.3}, "ground_state": {"method": "r²SCAN", "program": "dft", "energy_above_hull_meV_per_atom": 94, "magnetic_order": "none"}, "notes_on_the_results": {"notes": ["The plasma frequency is 4.17 eV in the ab plane and 3.28 along c, with a root mean square of 3.90. On their own k-mesh, these sums have 0.25 states per eV and atom at the Fermi level.", "The resistivity times λ is 22.0 × 10⁻¹⁶ Ω m² in the ab plane and 31.3 along c, with a harmonic mean of 24.4."]}, "run_times": {"this_property": ["r²SCAN single point with band energies (9 atoms, 256 k-points, bands at 50 k-points): 17 s on 4 vCPUs (AMD EPYC).", "r²SCAN single point with band energies, 4 runs (9 atoms, 256 k-points): from 6 s (bands at 126 k-points) to 8 s (bands at 320 k-points) on 16 vCPUs (AMD EPYC), summing to 27 s.", "BoltzTraP2, band interpolation and Boltzmann transport, 3 runs (9 atoms): from 5 s (4 bands, 50 irreducible k-points) to 8 s (5 bands, 276 irreducible k-points) on 4 vCPUs (AMD EPYC), summing to 19 s.", "Together these used 9.6 vCPU-minutes."]}}